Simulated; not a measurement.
{"material": "LaOs2", "space_group": "P6_3/mmc (194)", "method": "Plane-wave PAW DFT in our DFT code, on a perfect, fully ordered crystal, which may really be disordered, or stable only at another pressure or temperature. The main method, r²SCAN, relaxed it at 0 K within its space group, and searched its primitive cell for a lower electronic or magnetic state. Its Fermi surface is in r²SCAN, PBEsol, LAK (the meta-GGA of Lebeda, Aschebrock and Kümmel), HSE06 and r²SCAN with spin–orbit coupling, all from that structure and any moments, with no further search. Spin–orbit coupling is left out unless it's named. The interpolated bands were cut into sheets at a row of energies, for a thermal mean at 295 K, and Chambers's formula was summed over the electrons' semiclassical orbits on them, without magnetic breakdown. Except in any section on phonons, the scattering isn't calculated. Every state is assumed to have either the same mean free path λ or the same relaxation time, whose size then cancels from the weak-field Hall coefficient. In r²SCAN, PBEsol, LAK, HSE06 and r²SCAN with spin–orbit coupling the sheets are the program's coarser ones, since the run with the usual ones failed. The Hall tensors for assumed scattering in r²SCAN, PBEsol, LAK, HSE06 and r²SCAN with spin–orbit coupling, at 295 K, and any bands' parts of them, come instead from further runs, in which our own code summed the weak-field limit of Chambers's formula over the sheets' triangles, with no orbits. Those sheets were cut at the usual accuracy.", "definitions": "The Hall tensor R is that of E = (R B) × J, and is negative for electrons. Its mean is a third of its trace. The Hall density is 1/|eR|, from that mean, and counts the carriers only for a single round pocket. ρλ is the resistivity times an equal path, and its mean is that of the mean conductivity. The Hall mobility is the size of the mean R over the mean resistivity, so in an anisotropic metal it mixes directions. It's left out where the anisotropy is extreme, or puts it above the mobility for every choice of axes. The ballistic conductance is per area of the named plane. x lies along a, y in the plane of a and b, and z at right angles to both.", "tests": "Our tests, as shares of a Hall tensor's largest component (or of 0.5e-10 m³/C, if that is more), for assumed scattering: in the main method, finer meshes and sheets moved about 4,000 metals' tensors at 0 K by a median 0.3%, about one in 100 by over 10%, and the worst by 56%. Our own sum over the triangles stands in for the orbits where the usual sheets failed, where ρλ differs over tenfold between directions, or where the tensors at 0 and 295 K lie very far apart. In PBEsol, VASP with BoltzTraP2 repeated 131 cells of up to 8 atoms within a median 2.5% for equal paths and 5% for equal times, though a tenth were over about 20% off, and the worst 73%. The finer settings moved the mean transverse magnetoresistance at 100 T nm by a median 0.3% of itself and up to 20%, where it's over 0.001%. HSE06's k-mesh is twice as coarse as the others', and neither it nor the phonons' meshes were tested.", "lab_check": "Our Hall coefficients missed their lab check, which was fixed beforehand for equal paths. In 15 nonmagnetic compounds at room temperature, two of them silicides and none an aluminide, the main method's differed from the measured ones by a median 59%, with one sign wrong, and 5 of 14 elements' signs were wrong too. For equal times the compounds' differed by 57%, with no sign wrong. With the phonons' own scattering they differed by 39%, with no sign wrong, in the 14 that gave a value. Most of the measurements are of films or were read off figures, and three doubtful ones were left out. Other studies of three of our worst misses, which we looked for only afterwards, differ from those used by up to tenfold and lie nearer to ours, so these figures may overstate our errors up to twofold.", "series": ["The La–Os system: Hall coefficients", "Crystals in P6_3/mmc with 2+6 Os and 4 X in the primitive cell: Hall coefficients"], "doubts": ["Some of these results are doubtful; see the notes after them."], "with_the_phonons'_scattering": "Its phonons weren't calculated, so its stability is unchecked too.", "Hall_coefficient_at_295_K_for_assumed_scattering_1e-10_m3_C": {"r²SCAN": {"equal_mean_free_paths": {"field along a": -0.127, "field along c": -0.872, "mean": -0.375}, "equal_relaxation_times": {"field along a": 0.846, "field along c": -3.19, "mean": -0.5}}, "PBEsol": {"equal_mean_free_paths": {"field along a": -0.044, "field along c": -0.623, "mean": -0.237}, "equal_relaxation_times": {"field along a": 0.645, "field along c": -3.28, "mean": -0.663}}, "LAK": {"equal_mean_free_paths": {"field along a": 0.124, "field along c": -1.12, "mean": -0.29}, "equal_relaxation_times": {"field along a": 2.01, "field along c": -3.21, "mean": 0.269}}, "HSE06": {"equal_mean_free_paths": {"field along a": -0.369, "field along c": -0.773, "mean": -0.504}, "equal_relaxation_times": {"field along a": 1.22, "field along c": -3.58, "mean": -0.377}}, "r²SCAN with spin–orbit coupling": {"equal_mean_free_paths": {"field along a": -1.69, "field along c": -3.81, "mean": -2.4}, "equal_relaxation_times": {"field along a": -0.298, "field along c": -5.72, "mean": -2.11}}}, "its_mean_for_equal_paths": {"sign": "All 5 methods with a value have it negative, though they share that assumption.", "range_across_methods_1e-10_m3_C": 2.16, "as_percent_of_their_mean_size": 280.0, "equal_times_give_the_opposite_sign_in": ["LAK"]}, "from_that_mean": {"r²SCAN": {"sign": "as of electrons", "Hall_density_1e22_per_cm3": 16.6, "Hall_density_per_atom": 3.19, "Hall_mobility_for_each_nm_of_path_cm2_V_s": 0.307}, "PBEsol": {"sign": "as of electrons", "Hall_density_1e22_per_cm3": 26.3, "Hall_density_per_atom": 5.05, "Hall_mobility_for_each_nm_of_path_cm2_V_s": 0.2}, "HSE06": {"sign": "as of electrons", "Hall_density_1e22_per_cm3": 12.4, "Hall_density_per_atom": 2.38, "Hall_mobility_for_each_nm_of_path_cm2_V_s": 0.366}, "r²SCAN with spin–orbit coupling": {"sign": "as of electrons", "Hall_density_1e22_per_cm3": 2.6, "Hall_density_per_atom": 0.499, "Hall_mobility_for_each_nm_of_path_cm2_V_s": 1.65}}, "by_band_in_r²SCAN_for_equal_paths": {"about": "The bands near the Fermi level, upwards in energy, but for those with next to no part. Two that a screw axis sticks together on a face of the zone count as one.", "bands": [{"percent_of_the_conductivity": 0.0, "part_of_the_mean_Hall_coefficient_1e-10_m3_C": 0.008}, {"percent_of_the_conductivity": 1.6, "part_of_the_mean_Hall_coefficient_1e-10_m3_C": 0.296}, {"percent_of_the_conductivity": 7.6, "part_of_the_mean_Hall_coefficient_1e-10_m3_C": 0.994}, {"percent_of_the_conductivity": 39.0, "part_of_the_mean_Hall_coefficient_1e-10_m3_C": 1.57}, {"percent_of_the_conductivity": 51.8, "part_of_the_mean_Hall_coefficient_1e-10_m3_C": -3.24}]}, "magnetoresistance": {"about": "The rise of the resistivity in a field, in % and to no finer than 0.001, for equal paths. It depends only on the field times the path. A mean is over fields and currents along x, y and z. These values have no lab check.", "transverse_mean": {"r²SCAN": {"100 T nm": 2.5, "1000 T nm": 55.0}, "PBEsol": {"100 T nm": 2.2, "1000 T nm": 52.0}, "LAK": {"100 T nm": 2.4, "1000 T nm": 53.0}, "HSE06": {"100 T nm": 2.9, "1000 T nm": 61.0}, "r²SCAN with spin–orbit coupling": {"100 T nm": 1.4, "1000 T nm": 44.0}}, "longitudinal_mean": {"r²SCAN": {"100 T nm": 0.86, "1000 T nm": 12.0}, "PBEsol": {"100 T nm": 0.79, "1000 T nm": 11.0}, "LAK": {"100 T nm": 0.84, "1000 T nm": 11.0}, "HSE06": {"100 T nm": 1.0, "1000 T nm": 13.0}, "r²SCAN with spin–orbit coupling": {"100 T nm": 0.35, "1000 T nm": 8.7}}, "in_r²SCAN_at_100_T_nm": {"field along x": {"current along x": 1.0, "current along y": 2.1, "current along z": 2.7}, "field along y": {"current along x": 2.1, "current along y": 1.0, "current along z": 2.7}, "field along z": {"current along x": 2.6, "current along y": 2.5, "current along z": 0.53}}}, "Fermi_surface": {"r²SCAN": {"rho_lambda_1e-16_ohm_m2": {"along a": 11.8, "along c": 13.3, "mean": 12.2}, "mean_speed_1e5_m_s": 3.51, "ballistic_conductance_1e15_S_m2": {"(0001)": 0.525, "(10-10)": 0.606, "(11-20)": 0.615, "(10-11)": 0.625}}, "PBEsol": {"rho_lambda_1e-16_ohm_m2": {"along a": 11.7, "along c": 12.2, "mean": 11.9}, "mean_speed_1e5_m_s": 3.32, "ballistic_conductance_1e15_S_m2": {"(0001)": 0.561, "(10-10)": 0.612, "(11-20)": 0.62, "(10-11)": 0.641}}, "LAK": {"rho_lambda_1e-16_ohm_m2": {"along a": 11.7, "along c": 14.7, "mean": 12.5}, "mean_speed_1e5_m_s": 3.61, "ballistic_conductance_1e15_S_m2": {"(0001)": 0.488, "(10-10)": 0.605, "(11-20)": 0.615, "(10-11)": 0.615}}, "HSE06": {"rho_lambda_1e-16_ohm_m2": {"along a": 12.5, "along c": 17.2, "mean": 13.8}, "mean_speed_1e5_m_s": 4.11, "ballistic_conductance_1e15_S_m2": {"(0001)": 0.433, "(10-10)": 0.565, "(11-20)": 0.571, "(10-11)": 0.56}}, "r²SCAN with spin–orbit coupling": {"rho_lambda_1e-16_ohm_m2": {"along a": 14.7, "along c": 14.2, "mean": 14.5}, "mean_speed_1e5_m_s": 3.02, "ballistic_conductance_1e15_S_m2": {"(0001)": 0.481, "(10-10)": 0.493, "(11-20)": 0.502, "(10-11)": 0.52}}}, "at_0_K": {"Hall_coefficient_1e-10_m3_C": {"r²SCAN": {"equal_mean_free_paths": {"field along a": -0.523, "field along c": -1.92, "mean": -0.989}, "equal_relaxation_times": {"field along a": 0.622, "field along c": -3.52, "mean": -0.76}}}, "largest_change_of_a_component_with_finer_meshes_and_sheets_in_r²SCAN": {"equal_mean_free_paths": {"1e-10_m3_C": 0.018, "percent_of_the_largest_component": 0.9}, "equal_relaxation_times": {"1e-10_m3_C": 0.009, "percent_of_the_largest_component": 0.2}}}, "copper_calculated_likewise": {"Hall_coefficient_at_295_K_1e-10_m3_C": {"with_the_phonons'_scattering": {"r²SCAN": -0.399, "PBEsol": -0.389, "RPBE": -0.477}, "equal_mean_free_paths": {"r²SCAN": -0.357, "PBEsol": -0.358, "LAK": -0.35, "HSE06": -0.375}, "equal_relaxation_times": {"r²SCAN": -0.452, "PBEsol": -0.453, "LAK": -0.444, "HSE06": -0.472}}, "transverse_magnetoresistance_at_100_T_nm_percent": {"r²SCAN": 0.027, "PBEsol": 0.027, "LAK": 0.027, "HSE06": 0.028}}, "structure_in_r²SCAN": {"conventional_cell": {"lengths_A": [5.3404, 5.3404, 9.3182], "angles_deg": [90.0, 90.0, 120.0]}, "primitive_vectors_A": [[5.3404, 0.0, 0.0], [-2.6702, 4.6249, 0.0], [0.0, 0.0, 9.3182]], "fractional_sites": [["La", 0.3333, 0.6667, 0.0651], ["La", 0.6667, 0.3333, 0.5651], ["La", 0.6667, 0.3333, 0.9349], ["La", 0.3333, 0.6667, 0.4349], ["Os", 0.0, 0.0, 0.0], ["Os", 0.0, 0.0, 0.5], ["Os", 0.8309, 0.6618, 0.25], ["Os", 0.3382, 0.1691, 0.25], ["Os", 0.8309, 0.1691, 0.25], ["Os", 0.1691, 0.3382, 0.75], ["Os", 0.6618, 0.8309, 0.75], ["Os", 0.1691, 0.8309, 0.75]]}, "notes_on_the_results": {"doubts": ["In HSE06 the program warned of a possible lower state, with a gap or unpaired spins, though true metals can get that warning too. None was searched for.", "For a field along at least one axis, the Hall coefficient's sign depends on the scattering.", "In r²SCAN its bands' parts of the mean Hall coefficient for equal paths nearly cancel, so unequal scattering could change even its sign.", "In r²SCAN, PBEsol and LAK the Hall tensor's terms change sharply with energy, which our row of energies may not resolve, so at 295 K it may be 10% off or more."]}, "run_times": ["r²SCAN relaxation of the crystal, with a search for lower electronic states, in our DFT code (12 atoms): 500 s on 32 vCPUs (Intel Xeon).", "r²SCAN Fermi sheets at 295 K, with their orbits in a magnetic field, in our DFT code, in which at least one calculation stopped for want of memory: 119 s on 16 vCPUs (Intel Xeon).", "r²SCAN Fermi sheets at 295 K, with their orbits in a magnetic field, in our DFT code (12 atoms): 154 s on 16 vCPUs (Intel Xeon).", "r²SCAN Fermi sheets at 0 K, with their orbits in a magnetic field, in our DFT code, 2 runs (12 atoms): 113 to 256 s each on 16 vCPUs (AMD EPYC, Intel Xeon).", "PBEsol Fermi sheets at 295 K, with their orbits in a magnetic field, in our DFT code, in which at least one calculation stopped for want of memory: 163 s on 16 vCPUs (Intel Xeon).", "PBEsol Fermi sheets at 295 K, with their orbits in a magnetic field, in our DFT code (12 atoms): 184 s on 16 vCPUs (Intel Xeon).", "LAK Fermi sheets at 295 K, with their orbits in a magnetic field, in our DFT code, in which at least one calculation stopped for want of memory: 146 s on 16 vCPUs (AMD EPYC 9755).", "LAK Fermi sheets at 295 K, with their orbits in a magnetic field, in our DFT code (12 atoms): 155 s on 16 vCPUs (Intel Xeon).", "HSE06 Fermi sheets at 295 K, with their orbits in a magnetic field, in our DFT code, in which at least one calculation stopped for want of memory: 315 s on 16 vCPUs (Intel Xeon).", "HSE06 Fermi sheets at 295 K, with their orbits in a magnetic field, in our DFT code (12 atoms): 133 s on 16 vCPUs (AMD EPYC).", "r²SCAN with spin–orbit coupling Fermi sheets at 295 K, with their orbits in a magnetic field, in our DFT code, in which at least one calculation stopped for want of memory: 241 s on 16 vCPUs (AMD EPYC 9755).", "r²SCAN with spin–orbit coupling Fermi sheets at 295 K, with their orbits in a magnetic field, in our DFT code (12 atoms): 82 s on 16 vCPUs (AMD EPYC).", "r²SCAN Fermi sheets at 295 K, for the sum over their triangles, in our DFT code (12 atoms): 1,079 s on 16 vCPUs (Intel Xeon).", "PBEsol Fermi sheets at 295 K, for the sum over their triangles, in our DFT code (12 atoms): 625 s on 16 vCPUs (AMD EPYC).", "LAK Fermi sheets at 295 K, for the sum over their triangles, in our DFT code (12 atoms): 491 s on 16 vCPUs (AMD EPYC).", "HSE06 Fermi sheets at 295 K, for the sum over their triangles, in our DFT code (12 atoms): 2,319 s on 16 vCPUs (Intel Xeon).", "r²SCAN with spin–orbit coupling Fermi sheets at 295 K, for the sum over their triangles, in our DFT code (12 atoms): 610 s on 16 vCPUs (AMD EPYC)."]}